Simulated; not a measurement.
{"formula": "Cs2KMn3F12", "space_group": "C2/c", "property": "refractive index and optical absorption", "method": {"name": "r²SCAN+U by independent particles, moved to HSE06's gap, without excitons, local fields, phonons or spin–orbit coupling", "program": "dft", "known_error": "We have no test on magnets, and in our tests on 54 other crystals with direct gaps over 1.2 eV, it missed the refractive index measured below the gap by 3% on average."}, "notes": ["In a magnet one shift for all transitions is crude, and those within an ion's own shell, which colour many such crystals, are missing.", "The onsets share the error of HSE06's gap. In our tests on 44 magnetic insulators of 3d metals, HSE06 missed the measured gap, mostly an edge of absorption, by 0.7 eV on average, and was usually too wide.", "The remaining notes are on the crystal's structure and ground state.", "In our tests on five chlorides and bromides, the gap in r²SCAN with a U was up to 1.5 eV too narrow. We have tested no fluoride, whose gap may be several eV too narrow.", "r²SCAN+U can choose the wrong magnetic order, or give one to a crystal that really has none."], "caution": "The crystal's structure or ground state is in some doubt; see the notes after the results.", "values": {"refractive_index_at_long_wavelengths": 1.54, "electronic_permittivity": 2.37, "refractive_index_at_589_nm": 1.57, "refractive_index_at_589_nm_by_polarisation": {"nearly perpendicular to the bc plane": 1.55, "along b": 1.56, "at 10° from c": 1.59}, "birefringence_at_long_wavelengths": 0.037, "birefringence_at_589_nm": 0.031, "abbe_number": 27, "onset_of_direct_absorption_at_1_per_μm_eV": 3.71, "onset_above_band_gap_eV": 0.0, "onset_of_direct_absorption_at_10_per_μm_eV": 3.98, "direct_absorption_at_589_nm_per_μm": 0, "efficiency_of_an_ideal_solar_cell_0.5_μm_thick_by_direct_absorption_percent": 0.5}, "structure": {"cell": {"a": 13.145, "b": 7.61, "c": 12.611, "beta": 108.52}, "sites": [["Cs", "8f", 0.1912, 0.2135, 0.3244], ["K", "4e", 0, 0.7266, 0.25], ["Mn", "4a", 0, 0, 0], ["Mn", "4b", 0, 0.5, 0], ["Mn", "4c", 0.25, 0.25, 0], ["F", "8f", 0.0116, 0.0318, 0.146], ["F", "8f", 0.0519, 0.2327, 0.533], ["F", "8f", 0.0718, 0.4621, 0.1479], ["F", "8f", 0.1246, 0.4474, 0.9616], ["F", "8f", 0.164, 0.0773, 0.0354], ["F", "8f", 0.2015, 0.1842, 0.8526]], "relaxed_in": "r²SCAN+U (U = 1.7 eV on Mn)", "starting_structure": "a calculated one from the Materials Project"}, "ground_state": {"method": "r²SCAN+U", "program": "dft", "energy_above_hull_meV_per_atom": 0, "magnetic_order": "ferromagnetic", "kind_of_order_is_decided_in_this_method": false}, "notes_on_the_results": {"notes": ["Every transition is moved up by 1.68 eV, which makes the least direct gap 3.71 eV, as in HSE06. That is also its band gap.", "The transition across r²SCAN+U's least direct gap, at Γ, is forbidden or nearly so: its Kane energy 2|p|²/m is under 0.01 eV. No transition at that point up to 3.0 eV higher has a mean Kane energy of 1 eV.", "Some polarisation reaches 1 per μm at 3.71 eV, and each has done so by 5.47 eV. But they don't all reach it at once until 5.62 eV.", "Up to 11 eV, the mean ε₂, smoothed by 0.1 eV, has 5 peaks, of which the lowest in energy and the most prominent are 0.82 at 4.0 eV, 0.89 at 6.8 eV, 1.5 at 7.7 eV and 1.8 at 8.7 eV.", "The remaining notes are on the crystal's structure and ground state.", "The magnetic order is undecided, since the lowest states are too close to rank with confidence."]}, "run_times": {"this_property": ["HSE06 single point with band energies (36 atoms, 15 k-points, bands at 7 k-points, spin-polarised): 66 s on 32 vCPUs (AMD EPYC).", "r²SCAN+U single point with independent-particle optics (36 atoms, 72 k-points, 319 bands, k·p interpolation between the k-points, spin-polarised): 3.0 min on 16 vCPUs (AMD EPYC).", "r²SCAN+U single point with independent-particle optics (36 atoms, 72 k-points, 1 k-point for the optics, 84 empty bands, spin-polarised): 2.0 min on 16 vCPUs (AMD EPYC).", "Together these used 1.9 vCPU-hours."]}}